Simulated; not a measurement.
{"formula": "In2Sn2O7", "space_group": "Fd-3m", "property": "elastic stiffness", "method": {"name": "r²SCAN, from the stresses under strains of about 1% with the atoms relaxed, at 0 K", "program": "dft", "known_error": "In our tests of r²SCAN on semiconductors and insulators without moments, the bulk modulus was typically 6% from the measured one (167 crystals), and the shear modulus 4%, mostly too high (57)."}, "notes": ["The constants are the independent ones, in Voigt's notation.", "The first three moduli are a polycrystal's, as Hill's means of Reuss's and Voigt's bounds, and they give the sound speeds and the Debye temperature. The hydrostatic bulk modulus is a single crystal's, in the limit of zero pressure. The minimum conductivity is Cahill's estimate of what vibrations alone would carry in the same solid fully disordered, at high temperature, and isn't the crystal's.", "An elastically stable crystal can still have unstable vibrations.", "The values leave out spin–orbit coupling.", "The remaining notes are on the crystal's structure and ground state.", "The gap of an oxide of Zn, Cd, In or tetravalent Sn in r²SCAN is often half the real one."], "values": {"bulk_modulus_GPa": 187, "shear_modulus_GPa": 80.8, "young_modulus_GPa": 212, "poisson_ratio": 0.31, "elastically_stable": true, "elastic_constants_GPa": {"C11": 352, "C12": 105, "C44": 60.5}, "density_g_per_cm3": 7.17, "hydrostatic_bulk_modulus_GPa": 187, "bulk_modulus_bounds_GPa": [187, 187], "shear_modulus_bounds_GPa": [76.0, 85.7], "universal_anisotropy_index": 0.64, "bulk_over_shear_modulus": 2.31, "young_moduli_along_x_y_z_GPa": [304, 304, 304], "linear_compressibilities_along_x_y_z_per_TPa": [1.78, 1.78, 1.78], "longitudinal_sound_speed_km_per_s": 6.41, "transverse_sound_speed_km_per_s": 3.36, "mean_sound_speed_km_per_s": 3.75, "debye_temperature_K": 486, "minimum_lattice_thermal_conductivity_W_per_m_K": 1.4}, "structure": {"origin_choice": 2, "cell": {"a": 10.235}, "sites": [["In", "16c", 0, 0, 0], ["Sn", "16d", 0.5, 0.5, 0.5], ["O", "8a", 0.125, 0.125, 0.125], ["O", "48f", 0.4087, 0.125, 0.125]], "relaxed_in": "r²SCAN", "starting_structure": "a calculated one from the Alexandria database"}, "ground_state": {"method": "r²SCAN", "program": "dft", "energy_above_hull_meV_per_atom": 100, "magnetic_order": "none"}, "run_times": {"this_property": ["r²SCAN relaxation in a fixed cell for the elastic constants, 2 runs (22 atoms, 4×4×4 k-mesh, 4 steps): 14 to 15 s each on 16 vCPUs (AMD EPYC)."]}}